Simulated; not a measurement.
{"formula": "ScRhAs", "space_group": "Pnma", "property": "electric field gradients and quadrupole couplings", "method": {"name": "r²SCAN", "program": "dft", "known_error": "In our tests on 74 crystals, 83 quadrupole couplings of various elements lay typically 10% from the measured ones, and within 25% four times in five, though small ones can be far off."}, "notes": ["The gradients are for atoms at rest. Vzz is the tensor's principal value of largest size. A coupling is the size of eQVzz/h, for the isotope's tabulated quadrupole moment Q (Stone, IAEA, INDC(NDS)-0833, 2021)."], "caution": "Some of these results are doubtful; see the notes after them.", "values": {"sites": {"Sc": {"Vzz_1e21_V_per_m2": -1.88, "asymmetry": 0.61, "isotope": "45Sc", "quadrupole_coupling_size_MHz": 9.98, "highest_NQR_line_MHz": 2.06}, "Rh": {"Vzz_1e21_V_per_m2": 4.31, "asymmetry": 0.61}, "As": {"Vzz_1e21_V_per_m2": -3.2, "asymmetry": 0.77, "Vzz_axis": "towards a neighbouring Sc", "isotope": "75As", "quadrupole_coupling_size_MHz": 24.1, "highest_NQR_line_MHz": 13.2}}}, "structure": {"cell": {"a": 6.546, "b": 3.986, "c": 7.535}, "sites": [["Sc", "4c", 0.0292, 0.25, 0.1851], ["Rh", "4c", 0.1522, 0.25, 0.5616], ["As", "4c", 0.2646, 0.25, 0.8795]], "relaxed_in": "r²SCAN", "starting_structure": "a calculated one from the Alexandria database"}, "ground_state": {"method": "r²SCAN", "program": "dft", "energy_above_hull_meV_per_atom": 5, "magnetic_order": "none"}, "notes_on_the_results": {"notes": ["By Löwdin's projections, As's p orbital along the axis of Vzz holds 1.32 electrons, and the two across it 1.27 each on average. These counts move charge from anions to cations, so they compare only between sites with like neighbours, and to about 0.03 electron. In our tests an imbalance of under 0.2 electron followed the gradient poorly.", "At Sc and Rh, a coarser mesh of k-points may change the gradient by up to a quarter, or by 0.04 × 10²¹ V/m² where it is small.", "The remaining notes are on the crystal's structure and ground state.", "The crystal lies 5 meV per atom above another structure of this formula, one from OQMD in space group P-62m."]}, "run_times": {"this_property": ["r²SCAN single point with electric field gradients (12 atoms, 924 k-points): 12 s on 16 vCPUs (AMD EPYC).", "r²SCAN single point with electric field gradients (12 atoms, 450 k-points): 50 s on 4 vCPUs (Intel Xeon).", "r²SCAN single point (12 atoms, 450 k-points): 1.9 min on 4 vCPUs (Intel Xeon).", "Together these used 14 vCPU-minutes."]}}